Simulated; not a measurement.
{"formula": "Mo3Si", "space_group": "Pm-3n", "property": "barrier to an atom's migration", "of": {"atom": "Mo", "mechanism": "vacancy", "path": "the easiest"}, "method": {"name": "r²SCAN in a supercell, on paths from nudged elastic bands in the learned potential PET-MAD", "program": "The DFT code, with UPET 0.3.1 and ASE 3.30 for the paths"}, "notes": ["The barrier is the least energy, above the lowest form of one isolated vacancy, at which the hops that were found join into an endless path. The energy to make the vacancy, its binding to other defects, and zero-point motion are left out.", "The supercell has 64 atoms and repeats every 9.8 Å, with the crystal's lattice held. The vacancy is neutral, since the crystal is a metal.", "The potential's own values and the size corrections come from structures that the learned potential PET-MAD relaxed and DFT didn't. The potential was trained on r²SCAN.", "Only hops between Mo's own sites were tried, though in an alloy a path through another element's may be lower.", "Each energy has its own size correction, for the strain between the defect and its periodic copies, which the potential finds in a cell of 256 atoms.", "The search follows a limited number of forms and hops, and can miss a lower path.", "Fixed settings of the search for hops, unless a run says otherwise: BFGS relaxes the defect's forms to 0.015 eV/Å or for 150 steps, whichever comes first. A band starts with 5 to 9 images between its ends, and has springs of 1 eV/Å² and the improved tangent. FIRE moves it to 0.3 eV/Å or for 25 steps, and then, with its top image climbing and looser limits for the others, to 0.04 eV/Å or for 80 steps. A band that passes a resting place is split there. A top image that hasn't settled is then moved on its own, by BFGS. A hop is given up if its ends relax to other places, if over 0.12 eV/Å is left on its top image, or if an atom jumps over 2.2 Å between images. In a larger cell BFGS relaxes each form and saddle to 0.01 eV/Å or for 110 steps, with a saddle kept from moving along its band. Any band still running 120 minutes into the search is stopped, and so is any relaxation at 180 minutes.", "Fixed settings of DFT's correction of a hop: it takes up to 10 quasi-Newton steps, which start from the potential's force constants and move no atom over 0.2 Å. They end once the next is predicted to change the energy by under 0.02 eV, or 0.06 after the last that is allowed, and that change is added. A saddle whose first forces reach 0.15 eV/Å (rms) is also tested by a step off it, if any step is left."], "values": {"barrier_eV": 1.48, "path_crosses_the_crystal": "along ⟨100⟩, or along a like direction in a separate row", "hops_calculated_in_DFT": [{"between": "two Mo sites", "length_Å": 2.44, "direction": "along ⟨100⟩", "saddle_above_the_lowest_form_eV": 1.48}], "neighbours_of_the_moving_atom": {"at_the_limiting_saddle": "2 Si at 2.51 Å and 4 Mo at 2.78 Å", "nearest_other_atom_there": "Si at 3.41 Å", "nearest_Si_there_had_they_not_moved": "2.44 Å", "nearest_Si_when_it_is_on_its_lattice_site": "4 at 2.73 Å"}, "size_correction_in_the_barrier_eV": -0.02, "by_the_learned_potential_alone": {"barrier_eV": 1.65, "energies_along_the_limiting_hop_without_size_correction_eV": [0.0, 0.41, 1.27, 1.67, 1.3, 0.43, 0.0], "limiting_hop_bows_by_Å": 0.0}}, "structure": {"cell": {"a": 4.885}, "sites": [["Mo", "6c", 0.25, 0, 0.5], ["Si", "2a", 0, 0, 0]], "relaxed_in": "r²SCAN", "starting_structure": "a measured one from the Crystallography Open Database"}, "ground_state": {"method": "r²SCAN", "program": "dft", "energy_above_hull_meV_per_atom": 0, "magnetic_order": "none"}, "notes_on_the_results": {"notes": ["On the potential's vacancy and saddle, r²SCAN found forces of 0.12 eV/Å (rms). Relaxing them in r²SCAN moved atoms by up to 0.02 Å. That took 1 step for the vacancy and 1 step for the saddle.", "Joining hops into one network in all three directions takes 3.23 eV, by a calculation that rests partly on structures which only the potential relaxed.", "In the supercell the potential has 1.67 eV for the saddle that limits its own easiest path, and on the same structures, with no atom moved, a second potential, PET-OMat, has 1.54 eV."]}, "run_times": {"this_property": ["The learned potential PET-MAD, relaxations and nudged elastic bands for a vacancy's hops (63 atoms, at least 2 paths, minima and saddles relaxed again with 255 atoms): 73 s on 16 vCPUs (Intel Xeon).", "The learned potential PET-MAD, finite-difference Hessian to precondition DFT's steps, 2 runs (63 atoms): 38 to 40 s each on 4 vCPUs (AMD EPYC).", "r²SCAN single point, 4 runs (63 atoms, 54 k-points): 32 to 52 s each on 16 vCPUs (AMD EPYC), summing to 2.8 min.", "Together these used 69 vCPU-minutes."]}}